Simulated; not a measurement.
{"formula": "Pb2CoWO6", "space_group": "C2/m", "property": "altermagnetism and spin splitting", "method": {"name": "r²SCAN+U (U = 2.3 eV on Co and 3 eV on W)", "program": "dft", "known_error": "Its classing of a given order agreed with a second analysis for all 137 antiferromagnets in our tests, so it is as sure as the calculated order and structure."}, "notes": ["The values leave out spin–orbit coupling.", "The remaining notes are on the crystal's structure and ground state.", "In our tests on oxides, the gap in r²SCAN with a U missed measured ones by 0.5 eV on average, and was about as often too wide as too narrow.", "r²SCAN+U can choose the wrong magnetic order, or give one to a crystal that really has none."], "structure": {"cell": {"a": 9.746, "b": 5.647, "c": 5.71, "beta": 125.49}, "sites": [["Pb", "4i", 0.25, 0, 0.7391], ["Co", "2a", 0, 0, 0], ["W", "2d", 0, 0.5, 0.5], ["O", "4i", 0.2623, 0, 0.2042], ["O", "8j", 0.034, 0.2596, 0.2976]], "relaxed_in": "r²SCAN+U (U = 2.3 eV on Co and 3 eV on W)", "starting_structure": "a calculated one from the Materials Project"}, "values": {"is_altermagnet": false, "largest_spin_moment_within_a_sphere_μB": 2.64}, "ground_state": {"method": "r²SCAN+U", "program": "dft", "energy_above_hull_meV_per_atom": 19, "magnetic_order": "antiferromagnetic"}, "notes_on_the_results": {"notes": ["In the calculated order, spins are parallel out to 5.63 Å, and opposed in 2/3 of the Co–Co pairs at 5.65 Å and in all at 5.71 Å. The real crystal's pattern can be another.", "It isn't an altermagnet, since a translation takes one spin's atoms to the other's, which makes the two spins' bands the same at every k-point. None of the orders that were searched is one."]}}